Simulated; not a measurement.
{"formula": "Y3ScO6", "space_group": "R-3", "property": "surface energy and band edges", "of": {"face": "(1 4 -5 0)", "termination": "O, with Y3O5 at 0.22 Å beneath it as cut"}, "method": {"name": "r²SCAN on a slab, with HSE06 for the band edges that are marked so", "program": "dft", "known_error": "In our tests on ten faces, ionisation energies were on average 0.4 eV off in HSE06 and 0.8 in r²SCAN, and up to 1.1 and 1.7 too low (MgO), and seven faces' affinities 0.3 and 0.4 eV off on average, and up to 0.9 and 1.2; the surface energy is untested."}, "notes": ["The band edges are the crystal's own, and leave out the face's states in the gap.", "The cut breaks 12.7 Y–O (2.25 to 2.33 Å) and 5.1 Sc–O (2.10 to 2.14 Å) bonds per nm², for the two new faces together.", "The slab is bare and stoichiometric. A learned potential (PET-OMat) chose its cut and starting positions, from which r²SCAN relaxed it, with its middle held. A reconstruction may have been missed.", "The remaining notes are on the crystal's structure and ground state.", "The gap in r²SCAN is typically 20 to 30% too narrow, by our tests."], "caution": "Some of these results are doubtful; see the notes after them.", "structure": {"cell": {"a": 9.444, "c": 10.956}, "sites": [["Y", "18f", 0.0412, 0.267, 0.2058], ["Sc", "3a", 0, 0, 0], ["Sc", "3b", 0, 0, 0.5], ["O", "18f", 0.0277, 0.1856, 0.8797], ["O", "18f", 0.0274, 0.2092, 0.4033]], "relaxed_in": "r²SCAN", "starting_structure": "a calculated one from the Materials Cloud three-dimensional crystals database, as copied in the data set Massive Atomic Diversity", "slab": {"atoms": 180, "thickness_A": 16.1, "surface_cell": {"a": 10.96, "b": 14.88, "gamma": 75.8}}}, "values": {"surface_energy_J_per_m2": 1.64, "ionisation_energy_eV": 5.23, "electron_affinity_eV": 0.04, "ionisation_energy_hse06_eV": 5.9, "electron_affinity_hse06_eV": -0.32, "gap_at_face_eV": 3.01, "filled_surface_states_above_valence_top_eV": 0.88, "empty_surface_states_below_conduction_bottom_eV": 1.31, "tensile_surface_stress_averaged_over_directions_N_per_m": 0.6, "outer_atoms_move_out_from_slab_middle_A": {"O": -0.09}}, "ground_state": {"method": "r²SCAN", "program": "dft", "energy_above_hull_meV_per_atom": 0, "magnetic_order": "none"}, "notes_on_the_results": {"notes": ["Relaxing forms new Y–O bonds of 2.19 Å in place of severed ones.", "It moves Y atoms by up to 1.3 Å, so the values are of a face that has rearranged, and may no longer end as it was cut."]}, "run_times": {"this_property": ["The learned potential PET-OMat, first guess at the structure, which DFT may not use (20 atoms): 10 s on 4 vCPUs (AMD EPYC).", "The learned potential PET-OMat, screening and relaxations of candidate slabs, 5 runs: from 84 s (at most 128 atoms, 1 face) to 10 min (at most 200 atoms, 1 face) on 16 vCPUs, summing to 20 min.", "r²SCAN relaxation in a fixed cell, 6 runs (cell with vacuum): from 7.5 min (80 atoms, 4 k-points, 19 steps) to 67 min (180 atoms, 4 k-points, 8 steps) on 16 vCPUs, summing to 3.0 h.", "r²SCAN single point, 15 runs: from 12 s (40 atoms, 36 k-points) to 15 min (60 atoms, 81 k-points, cell with vacuum) on 16 vCPUs, summing to 56 min.", "r²SCAN single point, 2 runs (20 atoms): 5 s (4×4×4 k-mesh) and 8 s (48 k-points) on 4 vCPUs (AMD EPYC).", "r²SCAN single point with band energies, 3 runs (cell with vacuum): from 15 min (160 atoms, 4 k-points, bands at 11 k-points) to 31 min (180 atoms, 4 k-points, bands at 14 k-points) on 16 vCPUs (AMD EPYC), summing to 62 min.", "r²SCAN single point with band energies, 2 runs (20 atoms, bands at 1 k-point): 4 s (3×3×3 k-mesh) and 4 s (32 k-points) on 4 vCPUs (AMD EPYC).", "HSE06 single point with band energies (20 atoms, 3×3×3 k-mesh, bands at 4 k-points): 89 s on 16 vCPUs (AMD EPYC).", "HSE06 single point, 3 runs (cell with vacuum): from 59 min (120 atoms, 2 k-points) to 1.8 h (100 atoms, 2 k-points) on 32 vCPUs (Intel Xeon), summing to 3.8 h.", "Together these used 207 vCPU-hours.", "These runs were for 4 cuts of its faces together."]}}